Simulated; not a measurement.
{"formula": "Sc5ZrZn4", "space_group": "P4/mmm", "property": "electric field gradients and quadrupole couplings", "method": {"name": "r²SCAN", "program": "dft", "known_error": "In our tests on 74 crystals, 83 quadrupole couplings of various elements lay typically 10% from the measured ones, and within 25% four times in five, though small ones can be far off."}, "notes": ["The gradients are for atoms at rest. Vzz is the tensor's principal value of largest size. A coupling is the size of eQVzz/h, for the isotope's tabulated quadrupole moment Q (Stone, IAEA, INDC(NDS)-0833, 2021). A site's number counts its element's sites in the structure's order."], "caution": "Some of these results are doubtful; see the notes after them.", "values": {"sites": {"Sc1": {"Vzz_1e21_V_per_m2": -0.2, "asymmetry": 0.0, "Vzz_axis": "along c", "isotope": "45Sc", "quadrupole_coupling_size_MHz": 1.04, "highest_NQR_line_MHz": 0.223}, "Sc2": {"Vzz_1e21_V_per_m2": -0.03}, "Sc3": {"Vzz_1e21_V_per_m2": -0.94, "asymmetry": 0.0, "Vzz_axis": "along c", "isotope": "45Sc", "quadrupole_coupling_size_MHz": 5.0, "highest_NQR_line_MHz": 1.07}, "Zr": {"Vzz_1e21_V_per_m2": 2.0, "asymmetry": 0.0, "isotope": "91Zr", "quadrupole_coupling_size_MHz": 8.51, "highest_NQR_line_MHz": 2.55}, "Zn1": {"Vzz_1e21_V_per_m2": -0.12, "asymmetry": 0.0, "isotope": "67Zn", "quadrupole_coupling_size_MHz": 0.34, "highest_NQR_line_MHz": 0.102}, "Zn2": {"Vzz_1e21_V_per_m2": -0.71, "asymmetry": 0.0, "isotope": "67Zn", "quadrupole_coupling_size_MHz": 2.09, "highest_NQR_line_MHz": 0.628}}}, "structure": {"cell": {"a": 3.297, "c": 18.029}, "sites": [["Sc", "1a", 0, 0, 0], ["Sc", "2g", 0, 0, 0.1868], ["Sc", "2g", 0, 0, 0.3767], ["Zr", "1d", 0.5, 0.5, 0.5], ["Zn", "2h", 0.5, 0.5, 0.0941], ["Zn", "2h", 0.5, 0.5, 0.2808]], "relaxed_in": "r²SCAN", "starting_structure": "a calculated one from the Alexandria database"}, "ground_state": {"method": "r²SCAN", "program": "dft", "energy_above_hull_meV_per_atom": 18, "magnetic_order": "none"}, "notes_on_the_results": {"notes": ["At Zr, Zn1 and Zn2, a coarser mesh of k-points may change the gradient by up to a quarter, or by 0.04 × 10²¹ V/m² where it is small.", "At Sc2 the asymmetry comes out as 0.00, with Vzz along c, and 45Sc's coupling and highest NQR line as 0.133 and 0.029 MHz. Only Vzz is given as a value, and it shows only that the gradient is near zero, since in a metal so small a one may be mostly the k-mesh's noise."]}, "run_times": {"this_property": ["r²SCAN single point with electric field gradients (10 atoms, 1,944 k-points): 17 s on 16 vCPUs (AMD EPYC).", "r²SCAN single point with electric field gradients (10 atoms, 968 k-points): 45 s on 4 vCPUs (AMD EPYC).", "Together these used 7.5 vCPU-minutes."]}}